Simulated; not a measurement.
{"formula": "Li4CaB10O16(OH)4", "space_group": "Pnc2", "property": "point defect", "of": {"defect": "Ca vacancy"}, "method": {"name": "r²SCAN supercell at one k-point, searched from several starting structures in PBEsol, corrected for its size, and set against HSE06's band edges", "program": "VASP 6.6.1, with our DFT code for the band edges and the permittivity, and pydefect 0.10.1 for the correction"}, "notes": ["Charges from +2 to −2 were calculated, in a supercell of 156 atoms whose images lie 12.1 Å apart. There, at one mean-value k-point, away from Γ, VASP relaxed 38 defect structures with PBEsol, and then, with r²SCAN, the best at each charge that the defect held. A relaxation stops, often at its first step in the second functional, once it is predicted to gain under 4 meV more in the first or 8 meV in the second, and that gain is counted. One that runs out of steps may have up to 50 meV left. The size correction (after Kumagai and Oba) uses a static permittivity of 6.5 to 8.6 by axis.", "Only the nearest neighbours are listed, so longer bonds may be left out.", "The remaining notes are on the crystal's structure and ground state.", "The gap in r²SCAN is typically 20 to 30% too narrow, by our tests."], "caution": "Some of these results are doubtful; see the notes after them.", "structure": {"cell": {"a": 8.284, "b": 8.793, "c": 9.335}, "sites": [["Li", "4c", 0.1767, 0.057, 0], ["Li", "4c", 0.3246, 0.5464, 0.1907], ["Ca", "2a", 0, 0, 0.372], ["H", "4c", 0.3194, 0.1211, 0.3649], ["H", "4c", 0.3147, 0.6475, 0.7686], ["B", "2a", 0, 0, 0.7206], ["B", "2b", 0.5, 0, 0.9676], ["B", "4c", 0.0714, 0.7484, 0.608], ["B", "4c", 0.1821, 0.225, 0.752], ["B", "4c", 0.3165, 0.7231, 0.4516], ["B", "4c", 0.4304, 0.2399, 0.0945], ["O", "4c", 0.0665, 0.1811, 0.1611], ["O", "4c", 0.0976, 0.5976, 0.1191], ["O", "4c", 0.1016, 0.0932, 0.8077], ["O", "4c", 0.1779, 0.6606, 0.5354], ["O", "4c", 0.2193, 0.1753, 0.3747], ["O", "4c", 0.2441, 0.6685, 0.8481], ["O", "4c", 0.3257, 0.1752, 0.6744], ["O", "4c", 0.3944, 0.0925, 0.0641], ["O", "4c", 0.399, 0.5996, 0.3815], ["O", "4c", 0.4277, 0.6935, 0.051]], "relaxed_in": "r²SCAN", "starting_structure": "a calculated one from the Materials Project"}, "values": {"stable_charges": null, "transition_levels": null, "formation_energy_with_fermi_level_at_valence_band_top_eV": null, "formation_energy_with_fermi_level_in_mid_gap_eV": null}, "ground_state": {"method": "r²SCAN", "program": "our DFT code", "energy_above_hull_meV_per_atom": 2, "magnetic_order": "none"}, "notes_on_the_results": {"notes": ["The band edges are HSE06's, by our DFT code, 6.9 eV apart. Aligned by the mean electrostatic potential, HSE06's valence-band top lies 0.86 eV below r²SCAN's, and its conduction-band bottom 0.39 eV above r²SCAN's, whose gap is 5.60 eV with the supercell's settings. Unless it is said below, a deep level stays put while those edges move, so its depth changes by that edge's shift.", "The defect's levels aren't settled, since at a charge of 0 a run didn't finish or didn't settle.", "The study goes on without counting those runs of the defect, so none of the numbers below is settled. As the Fermi level rises through the gap, the defect's charge goes from 0 to −1, then −2. (0/−1) isn't settled: it comes out 0.17 eV above the valence-band top and 6.68 eV below the conduction-band bottom, but would move towards the trapped hole's level by as much as that one is too deep. The crossing (0/−2) doesn't depend on that, and lies 1.45 eV above the valence-band top. (−1/−2) lies 2.73 eV above the valence-band top and 4.12 eV below the conduction-band bottom: its hole traps itself on a single O (one with 1 B and 1 H neighbours). That comes from the closed shell's own orbital, counted from the band edge, which avoids the self-interaction that spreads such a carrier. This level moves with that edge, so HSE06's shift is no part of its depth.", "At a charge of −2, its 8 nearest O (at first 2.38 to 2.59 Å away) move about 0.1 Å outwards, and its 2 nearest H (at first 2.85 Å away) move about 0.95 Å inwards. At a charge of 0, one O atom nearby moves 2.0 Å towards the site, and then has 1 B at 1.43 Å and 1 O at 1.47 Å. At a charge of −1 the defect has the trapped hole. 85% of its orbital is on one O, with 9% on another O nearby. The first O's bond to H, of 0.97 Å, lengthens by 0.08 Å, and its bond to B, of 1.43 Å, lengthens by 0.12 Å.", "Formation energy, not settled: 0.22 eV with the Fermi level in mid-gap (4.17 eV at the valence-band top and −6.64 eV at the conduction-band bottom), under the conditions of growth that favour the defect most, with a chemical potential, counted from the element at 0 K, of −6.45 eV for Ca, in equilibrium with O₂ gas at 1000 K and 1 bar, solid CaB₃O₅(OH) from the Materials Project, solid Ca₂B₈O₁₃(OH)₂ from the Materials Project and solid CaB₃O₄(OH)₃ from the Materials Project. Under the conditions that favour it least, it costs 0.74 eV more. Where the energy is below zero, the defect would form until it had moved the Fermi level. These energies put the crystal 2 meV per atom above its competing phases of other formulas, which is within the functional's error, so it is taken as level with them, which narrows the chemical potentials' range or fixes them.", "At a charge of −1 the defect can capture an electron from the conduction-band bottom, which frees 4.12 eV. Its luminescence isn't settled, since its levels aren't, so these numbers are only for information. The atoms then move, by 3.5 amu^½ Å in mass-weighted distance, and give 1.57 eV to phonons, so the emission peaks at 2.55 eV. Of that relaxation, 0.42 eV is the correction for the cell's size, mostly for the ions' polarisation beyond it. The motion and its forces are only those within the cell. By the forces that set off that motion, the phonons' mean energy is 149 meV, and so the Huang–Rhys factor is 11. That makes the band 1.14 eV wide at half its height in the cold, and 1.14 eV at 300 K. The two states' parabolas cross 1.0 eV up, which is the classical barrier to capture without light. Any error in HSE06's gap passes into these energies.", "At a charge of +2 and 0 at least one starting structure didn't settle, or rearranged the whole cell, and is left out. At a charge of 0 or above, the vacancy's holes can bond the anions around it in many ways. So further starting structures brought those anions together, or moved one towards the empty site. The most promising new structures, if any, were also relaxed in r²SCAN, and count where it finds them clearly lower. A still lower one isn't ruled out. At a charge of +1, r²SCAN's own state would be stable. It is left out, since this method can't put a further hole's energy on the same footing as the trapped first one's, so the defect may well turn positive.", "These further numbers aren't settled. A state at a charge of +1 isn't counted, since this method can't put a further, loosely held hole on the same footing as the trapped first one. If it is counted, then by r²SCAN's own states, at +2, +1, 0, −1 and −2, without the trapped one, (+1/0) lies 0.28 eV above the valence-band top. A carrier in a wide orbital is counted from its band edge there, and moves with it from r²SCAN to HSE06. The energy of so spread a hole depends on the cell. At its one k-point, the perfect crystal's highest filled level lies 0.05 eV below the valence-band top."], "on_the_method": {"known_error": "This sort of defect wasn't checked systematically, but donors' levels deeper than 0.1 eV were 0.4 eV from measured ones on average, and anion vacancies' 0.6 eV; formation energies were 0.5 eV off for Schottky and Frenkel pairs, nearly all in halides, and a like calculation of neutral oxygen vacancies was 0.8 eV off."}}, "run_times": {"this_property": ["Our DFT code, r²SCAN single point (78 atoms, 3×3×3 k-mesh): 28 s on 16 vCPUs (Intel Xeon).", "Our DFT code, HSE06 single point (78 atoms, 8 k-points): 5.0 min on 16 vCPUs (Intel Xeon).", "Our DFT code, r²SCAN single point with band energies (78 atoms, 36 k-points, bands at 4 k-points): 17 s on 16 vCPUs (AMD EPYC).", "Our DFT code, r²SCAN DFPT Γ-point phonons, permittivity and Born charges with their ground state (78 atoms, 3×3×3 k-mesh, further k-points of its own for the field's response): 13 min on 16 vCPUs (Intel Xeon).", "pydefect, finite-size charge corrections, 25 runs: 2 to 4 s each on 4 vCPUs, summing to 52 s.", "Its runs, timed or not, include those on the perfect crystal, and any on an element, but not those behind its hull of competing phases."]}}